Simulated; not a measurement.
{"formula": "V2CoRh", "space_group": "P4/mmm", "property": "relaxed structure and formation energy", "method": {"name": "r²SCAN", "program": "dft", "known_error": "On magnetic metals in our tests, it missed measured formation enthalpies by 0.08 eV per atom and volumes by 2% on average. Its competing phases and elements may have used any of our builds. Put on one zero, their energies agreed within 0.13 meV per atom in nine of ten, but about one magnetic run in fifty ended in another state."}, "notes": ["A learned potential took the relaxation's first steps, and DFT finished it. No distortion of lower symmetry was looked for, except any that an order of spins or orbitals brings, so the crystal may be unstable against one.", "The hull is built from a list of measured and predicted phases of these elements, in the same method. Most of those were relaxed by a learned potential and then loosely by DFT, which in a few left the potential's cell as it was.", "In our tests the cohesive energies of 22 transition metals missed by 0.4 eV per atom on average, and a compound carries its elements' errors in proportion.", "The states at the Fermi level are averaged over about 0.1 eV.", "The formation energy is relative to bcc V, ferromagnetic fcc Co (lower in r²SCAN than its usual form) and fcc Rh.", "Our list of phases has no other structure of this formula, so none was compared.", "r²SCAN puts the magnetic metals Cr, Fe and Co too low in energy beside many of their compounds, so one that has been made can seem unstable, most of all where that element is among its competing phases. In our tests, the formation energies of CoSb, Co₂P, Zr₂Co, HfCo₂, FeGe, FeSi and Cr₃Si lay about 0.1 to 0.2 eV per atom above measured ones, but those of Pt's alloys with Cr or Fe (CrPt₃, FePt, FePt₃ and Fe₃Pt) lay about as far below.", "r²SCAN can give a metal moments that are too large, or that the real one lacks, and can choose the wrong order."], "values": {"formation_energy_eV_per_atom": -0.212, "energy_above_hull_meV_per_atom": 87, "cohesive_energy_eV_per_atom": 5.09, "band_gap_eV": 0.0, "states_at_fermi_level_per_eV_per_atom": 1.01, "unenhanced_sommerfeld_coefficient_mJ_per_K2_per_mol_of_atoms": 2.38, "density_g_per_cm3": 8.7, "volume_Å3_per_atom": 12.59, "magnetic_order": "antiferromagnetic", "kind_of_order_is_decided_in_this_method": true, "net_moment_μB_per_formula_unit": 0.0, "dimensions_of_bonding": 3, "is_polar": false, "nearest_neighbours_Å": {"V–Co": 2.59, "V–Rh": 2.59}, "neighbours": {"V": "4 Co at 2.59 Å, 4 Rh at 2.59 Å and 4 V at 2.67 Å [cuboctahedron]", "Co": "8 V at 2.59 Å and 4 Rh at 2.67 Å [cuboctahedron]", "Rh": "8 V at 2.59 Å and 4 Co at 2.67 Å [cuboctahedron]"}, "shortest_distances_of_other_pairs_Å": {"Co–Co": 3.53, "Rh–Rh": 3.53}, "lowest_mixture_of_other_formulas": [{"formula": "VCo", "space_group": "Pm-3m", "share_of_atoms": 0.5, "formation_energy_eV_per_atom": -0.155, "structure_is_from": "the Materials Project"}, {"formula": "VRh", "space_group": "Cmmm", "share_of_atoms": 0.5, "formation_energy_eV_per_atom": -0.442, "structure_is_from": "the Materials Project"}], "energy_above_that_mixture_meV_per_atom": 87}, "structure": {"cell": {"a": 3.774, "c": 3.535}, "sites": [["V", "2e", 0, 0.5, 0.5], ["Co", "1a", 0, 0, 0], ["Rh", "1c", 0.5, 0.5, 0]], "relaxed_in": "r²SCAN", "before_relaxation": {"source": "a calculated one from the Alexandria database", "space_group": "P4/mmm", "cell": {"a": 3.764, "c": 3.605}, "sites": [["V", "2e", 0, 0.5, 0.5], ["Co", "1a", 0, 0, 0], ["Rh", "1c", 0.5, 0.5, 0]]}}, "run_times": {"relaxation_and_ground_state": ["The learned potential PET-OMat, first guess at the structure, which DFT may not use (4 atoms): 9 s on 4 vCPUs (AMD EPYC).", "r²SCAN single point, 14 runs: from 4 s (4 atoms, 640 k-points, light settings) to 37 s (8 atoms, 384 k-points, spin-polarised, light settings) on 4 vCPUs, summing to 3.4 min.", "r²SCAN relaxation, 3 runs (4 atoms, 686 k-points, spin-polarised): from 17 s (4 steps) to 26 s (5 steps) on 4 vCPUs (Intel Xeon), summing to 60 s.", "r²SCAN relaxation, 3 runs: from 10 s (4 atoms, 4,312 k-points, 5 steps) to 28 s (4 atoms, 4,056 k-points, spin-polarised, 10 steps) on 16 vCPUs (AMD EPYC), summing to 52 s.", "r²SCAN single point with band energies (8 atoms, 810 k-points, bands at 205 k-points, spin-polarised): 14 s on 16 vCPUs (AMD EPYC).", "Together these used 36 vCPU-minutes."]}}